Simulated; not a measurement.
{"formula": "TiRhIn", "space_group": "P-62m", "property": "optical response and colour of a metal", "method": {"name": "r²SCAN", "program": "dft", "known_error": "In our tests on 21 metals, its reflectance near 633 nm missed the measured one by 4 percentage points in the median, but by 19 to 28 in copper, TiN and AuAl₂, and in an earlier test by 38 in VN."}, "notes": ["The spectrum is that of independent particles, without local fields or spin–orbit coupling. The free electrons' damping isn't calculated, but taken as 0.1 eV. The transitions between bands are smeared by 0.1 eV, and their lifetimes, which would smooth peaks and dips, are left out.", "A reflectance is a flat surface's at normal incidence, and the colour is that of its mirror reflection in daylight. They and ε are means over polarisations. The film is free-standing and has that mean ε, and the sunlight is AM1.5G. The sphere is far smaller than the wavelength, and a value for a range is a mean over photon energy.", "These are the figures of the magnetic order that is given, and can change much with that order. The plasma energy and colour can be far off if the moments are false. Its magnetic order, with its orbitals, has less symmetry than the structure, and so adds to any difference between polarisations. Domains, or warmth, would average that part out.", "The lowest plasmon is taken as the first energy at which ε₁ rises through zero with an ε₂ under 2, or under 5 if that zero is sharp. The strongest peak of energy loss can lie far higher. Over 8 eV ε₁ often grazes zero, so the plasmon can be many eV wide, and another zero could have counted. Its energy hasn't been tested against measurement."], "caution": "The crystal's structure or ground state is in some doubt; see the notes after the results.", "structure": {"cell": {"a": 7.583, "c": 3.049}, "sites": [["Ti", "3f", 0.3808, 0, 0], ["Rh", "1a", 0, 0, 0], ["Rh", "2d", "1/3", "2/3", 0.5], ["In", "3g", 0.7102, 0, 0.5]], "relaxed_in": "r²SCAN", "starting_structure": "a calculated one from the Alexandria database"}, "values": {"unscreened_plasma_energy_of_free_electrons_eV": 1.86, "polarisation_of_plasmon_and_onset": "along c", "lowest_plasmon_eV": 12.76, "interband_onset_eV": null, "reflectance_percent": {"450 nm": 52, "550 nm": 56, "633 nm": 58, "650 nm": 58}, "permittivity_at_633_nm": {"ε1": 2.1, "ε2": 30}, "interband_ε2": {"0.5 eV": 30, "0.75 eV": 37, "1 eV": 37, "1.25 eV": 32, "1.5 eV": 35, "2 eV": 29, "3 eV": 17, "5 eV": 7.4}, "colour_CIELAB": {"L*": 80, "a*": 1, "b*": 4, "C*": 4}, "sunlight_absorbed_by_an_opaque_piece_percent": 43, "daylight_through_a_10_nm_film_percent": 19, "width_of_hyperbolic_range_eV": null, "absorption_of_a_small_sphere_in_water_um2_per_um3": {"400 to 700 nm": 12, "700 to 1350 nm": 3.3}, "mean_interband_ε2_from_800_to_2500_nm": 35}, "ground_state": {"method": "r²SCAN", "program": "dft", "energy_above_hull_meV_per_atom": 83, "magnetic_order": "ferromagnetic", "kind_of_order_is_decided_in_this_method": false}, "notes_on_the_results": {"notes": ["The free electrons' plasma energy is 1.86 eV (1.7 across c and 2.2 along c). The plasmon is given for light polarised along c, where the crystal conducts best. That polarisation's ε₁ first rises through zero at 0.30 eV, but with an ε₂ of 25 that is too damped to count as a plasmon. The lowest zero that is sharp, or has little loss, is the plasmon at 12.76 eV.", "Up to 8 eV, the mean ε₂ of the transitions between bands has a local peak of 37 at 0.8 eV. For light polarised along c, the ε₂ of the transitions between bands is already over 1 at 0.3 eV, the lowest energy that is looked at, so no onset is given. A clear window, in which it stays under 1 just above the plasmon, is looked for only where the plasmon lies under 5 eV.", "At 633 nm, by axis, ε is 0.43 + 33i across c and 5.4 + 23i along c. Depending on the polarisation, the reflectance runs from 53 to 63%, a contrast of 10 points.", "The absorption of a small sphere of it in water has no strong, clear peak between 0.5 and 5 eV, but rises to 74 μm² per μm³ by 5 eV. The sphere's plasmon needs ε₁ near −3.5 and a small ε₂.", "From 1.91 eV to 3.71 eV, ε₁ is negative for one polarisation and positive for another, and that is the widest of several such stretches. But to count as hyperbolic it has to be larger in size than ε₂ in both, and no such range is 0.05 eV wide. Within that stretch it comes nearest at 2.32 eV, where ε is −4.3 + 21i across c and 6.6 + 19i along c.", "The order of its spins splits polarisations that the structure makes alike, so its contrast between polarisations and any hyperbolic range may owe something to that order, and aren't given as values.", "The remaining notes are on the crystal's structure and ground state.", "The magnetic order is undecided, since the lowest states are too close to rank with confidence. DFT often gives a metal weak moments that the real one lacks, so this one's may not be real.", "In its magnetic order, a distortion strains the crystal by up to 1.6% and shifts atoms by up to 0.05 Å, which is averaged out in the structure that is given."]}, "run_times": {"this_property": ["r²SCAN single point with independent-particle optics (9 atoms, 768 k-points, 140 bands, k·p interpolation between the k-points, spin-polarised): 3.4 min on 16 vCPUs (Intel Xeon)."]}}